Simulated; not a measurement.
{"formula": "Li2AgNpSe4", "space_group": "P2/m", "property": "electric field gradients and quadrupole couplings", "method": {"name": "r²SCAN", "program": "dft", "known_error": "In our tests on 74 crystals, none a known magnet or with a U, 83 quadrupole couplings lay typically 10% from the measured ones, but small ones can be far off, and in four salts with nearly degenerate d orbitals Fe's Mössbauer splittings were mostly 1.6 to 3 times too large."}, "notes": ["The gradients are for atoms at rest. Vzz is the tensor's principal value of largest size. A coupling is the size of eQVzz/h, for the isotope's tabulated quadrupole moment Q (Stone, IAEA, INDC(NDS)-0833, 2021). A site's number counts its element's sites in the structure's order.", "Spin–orbit coupling is left out, which can move the gradients at and beside Np. In our tests it moved some heavy elements' by next to nothing, and Bi's in Bi₂Se₃ by over half.", "The gradients are those of the magnetic state, whose order, uneven filling of the orbitals or slight distortion can give a site a gradient or an asymmetry that the structure's symmetry forbids. Where it makes a site's atoms differ, the largest is given. An NQR line leaves out the hyperfine field of that order, which would split it.", "The remaining notes are on the crystal's structure and ground state.", "A partly filled 5f shell has several states in r²SCAN, and a calculation can end in one that is up to 0.1 eV per atom above the lowest, with another gap and another ranking of the magnetic orders.", "The ground state's moments on neptunium are the spins alone, without the orbital moments that spin–orbit coupling brings. The real moments on neptunium, and their order, may be quite different, or they may vanish.", "r²SCAN puts the filled 5f levels of neptunium too high and the empty ones too low, which can close a gap.", "r²SCAN can give a metal moments that are too large, or that the real one lacks, and can choose the wrong order."], "caution": "Some of these results are doubtful; see the notes after them.", "structure": {"cell": {"a": 6.596, "b": 4.075, "c": 6.882, "beta": 108.21}, "sites": [["Li", "1a", 0, 0, 0], ["Li", "1e", 0.5, 0.5, 0], ["Ag", "1f", 0, 0.5, 0.5], ["Np", "1g", 0.5, 0, 0.5], ["Se", "2m", 0.2535, 0, 0.7575], ["Se", "2n", 0.2458, 0.5, 0.2488]], "relaxed_in": "r²SCAN", "starting_structure": "a calculated one from the Alexandria database"}, "values": {"sites": {"Li1": {"Vzz_1e21_V_per_m2": -0.06, "asymmetry": 0.34, "Vzz_axis": "towards a neighbouring Se", "isotope": "7Li", "quadrupole_coupling_size_MHz": 0.054, "highest_NQR_line_MHz": 0.028}, "Li2": {"Vzz_1e21_V_per_m2": 0.03}, "Ag": {"Vzz_1e21_V_per_m2": 1.64, "asymmetry": 0.4}, "Np": {"Vzz_1e21_V_per_m2": null}, "Se1": {"Vzz_1e21_V_per_m2": -11.7, "asymmetry": 0.06}, "Se2": {"Vzz_1e21_V_per_m2": 14.6, "asymmetry": 0.05}}}, "ground_state": {"method": "r²SCAN", "program": "dft", "energy_above_hull_meV_per_atom": null, "magnetic_order": "antiferromagnetic"}, "notes_on_the_results": {"notes": ["In 10²¹ V/m², Vzz comes out as −10.2 (asymmetry 0.78) at Np. That isn't given as a value, since the f shell may be partly filled, and this calculation can't be relied on for which of its orbitals are filled.", "At Ag, Se1 and Se2, a coarser mesh of k-points may change the gradient by up to a quarter, or by 0.04 × 10²¹ V/m² where it is small.", "At Li2 the asymmetry comes out as 0.50, with Vzz at 17° to its shortest bond (to Se), and 7Li's coupling and highest NQR line as 0.027 and 0.014 MHz. Only Vzz is given as a value, and it shows only that the gradient is near zero, since in a metal so small a one may be mostly the k-mesh's noise.", "The remaining notes are on the crystal's structure and ground state.", "The d and f electrons can settle in several states here, and a plain start needn't reach the lowest. So after a first relaxation and search of the magnetic orders, the DFT code searched for it, on coarse settings and with no symmetry imposed. The r²SCAN structure and order were then found again, starting from that search's orbitals. A lower state may still exist, as in a larger cell. The crystal isn't compared with competing phases, since their orbitals weren't searched in that way. The ground state wasn't run with spin–orbit coupling, since such a run can't be started from chosen orbitals here."]}, "run_times": {"this_property": ["r²SCAN single point with electric field gradients (16 atoms, 512 k-points, spin-polarised): 7.9 min on 16 vCPUs (Intel Xeon).", "r²SCAN single point with electric field gradients (16 atoms, 252 k-points, spin-polarised): 19 min on 4 vCPUs (Intel Xeon).", "Together these used 3.3 vCPU-hours."]}}